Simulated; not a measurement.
{"formula": "AlPS4", "space_group": "P-42c", "property": "electric field gradients and quadrupole couplings", "method": {"name": "r²SCAN+rVV10", "program": "dft", "known_error": "In our tests on 74 crystals, 83 quadrupole couplings of various elements lay typically 10% from the measured ones, and within 25% four times in five, though small ones can be far off."}, "notes": ["The gradients are for atoms at rest. Vzz is the tensor's principal value of largest size. A coupling is the size of eQVzz/h, for the isotope's tabulated quadrupole moment Q (Stone, IAEA, INDC(NDS)-0833, 2021).", "The remaining notes are on the crystal's structure and ground state.", "The gap in r²SCAN+rVV10 is typically 20 to 30% too narrow, by our tests."], "caution": "Some of these results are doubtful; see the notes after them.", "structure": {"cell": {"a": 5.678, "c": 8.968}, "sites": [["Al", "2a", 0, 0, 0.25], ["P", "2b", 0.5, 0, 0.25], ["S", "8n", 0.2042, 0.2764, 0.6235]], "relaxed_in": "r²SCAN+rVV10", "starting_structure": "a calculated one from the Materials Project"}, "values": {"sites": {"Al": {"Vzz_1e21_V_per_m2": -1.28, "asymmetry": 0.09, "Vzz_axis": "at right angles to c", "isotope": "27Al", "quadrupole_coupling_size_MHz": 4.54, "highest_NQR_line_MHz": 1.36}, "P": {"Vzz_1e21_V_per_m2": -0.28, "asymmetry": 0.93}, "S": {"Vzz_1e21_V_per_m2": 18.1, "asymmetry": 0.48, "isotope": "33S", "quadrupole_coupling_size_MHz": 30.4, "highest_NQR_line_MHz": 15.8}}}, "ground_state": {"method": "r²SCAN+rVV10", "program": "dft", "energy_above_hull_meV_per_atom": 0, "magnetic_order": "none"}, "notes_on_the_results": {"notes": ["By Löwdin's projections, Al's p orbital along the axis of Vzz holds 0.51 electrons, and the two across it 0.53 each on average. These counts move charge from anions to cations, so they compare only between sites with like neighbours, and to about 0.03 electron. So small an imbalance says little about the gradient.", "Where the asymmetry is near 1, Vzz's sign and axis say little."]}, "run_times": {"this_property": ["r²SCAN+rVV10 single point with electric field gradients (12 atoms, 150 k-points): 14 s on 4 vCPUs (Intel Xeon).", "r²SCAN+rVV10 single point (12 atoms, 150 k-points): 17 s on 4 vCPUs (Intel Xeon).", "Together these used 2.1 vCPU-minutes."]}}